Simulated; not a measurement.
{"defect": "interstitial F", "place": "2.1 Å from the electrode's outer plane at interface 1", "stack": "monoclinic ZrO₂(010) between TiN(001) electrodes with 5.5 more O per nm²", "series": ["Interstitial F, in a stack of monoclinic ZrO₂(010) between TiN(001) electrodes with 5.5 more O per nm², by its depth", "Interstitials at interface 1, in a stack of monoclinic ZrO₂(010) between TiN(001) electrodes with 5.5 more O per nm², by the element", "Interstitial F at the interface, for monoclinic ZrO₂ between electrodes, by the electrode"], "model": "The clean cell has 300 atoms and an area of 108 Å², with sides of 10.7 and 10.8 Å. It repeats the electrode and the oxide with no vacuum, so it's a shorted capacitor with two interfaces, whose outer planes of metal are 22.0 Å apart. The electrode is 5 atomic planes of rock-salt TiN(001). It's strained by +3.3% and −2.3% in the plane, to fit the oxide, which has r²SCAN's lattice. The oxide has 6 O atoms beyond its formula for each interface. From interface 1 to 2, its planes of 8 cations have 14, 16, 16, 16, 16, 16, 16 and 14 O atoms before, between and after them. The learned potential PET-MAD annealed its faces from 2200 K, with springs that kept the electrode whole and the layers from mixing. r²SCAN took the lowest of 3 such stacks, tried 14 local disturbances on it (none of the last round lowered it by over 0.06 eV), and relaxed its atoms and period. It is one model, and a real interface has many structures.", "method": "Plane-wave PAW DFT, with waves that fade out about a cutoff of 510 eV and end at 561, a shifted 2×2×1 k-mesh and 0.2 eV of Gaussian smearing, extrapolated to none. The meta-GGA r²SCAN relaxed all the atoms. The screened hybrid HSE06, the meta-GGA LAK and the GGA PBEsol are single points on its structures. Each functional's last run had a search for lower electronic states, and a free spin unless a note says otherwise. A hybrid gives the oxide the widest gap of these, and is the least suited to the metal. The learned potential PET-MAD tried it in 14 voids of this region, and relaxed 28 more starts around the best. r²SCAN relaxed 4 of the resulting forms. Before r²SCAN's lowest form was chosen, another learned potential relaxed 64 distortions of the best so far, and r²SCAN relaxed 3 of the new forms that it gave. The lattice is the clean stack's. Every formation energy includes r²SCAN's step to a 4×4×1 mesh, which is −0.02 eV. The oxide's band edges are its bulk's in the same functional, lined up by the potential at its inner atoms. The cell is neutral, so any charge on the defect comes from the electrodes, whose Fermi level sets it. Every value is for this cell's 9.2 × 10¹³ defects per cm², with no correction to a lone defect. Inside the oxide that density favours smaller charges, lowers a positive defect's levels and raises a negative one's. No value has vibrations or temperature.", "known_errors": "Against 10 measured barriers for electrons, in stacks with stoichiometric interfaces, HSE06 was 1.34 eV off on average (42% of their size), mostly too low. That failed our check, as it did no better between like cases than predicting no change. Against 8 measured barriers for electrons, in stacks with oxidised interfaces, HSE06 was 0.80 eV off on average (25% of their size), mostly too low. That failed our check, as it did no better between like cases than predicting no change. A defect's shift of the barrier had the measured sign in 9 of 9 cases in HSE06, as a median over sites, though 7 of those medians were under 0.1 eV. No formation energy or size of a shift was checked. Where this model's barriers differ from a real gate's, a defect inside the oxide can take another charge there, and its energy differs by about its charge times that. In r²SCAN, doubling the cell's area (at one k-point) lowered the formation energies of charged defects inside the oxide by 0.07 to 0.21 eV in HfO₂ (four cases, averaging 3.5% of their mean size) and by 0.4 to 0.5 eV in SiO₂ (three, 23%). It moved two in amorphous Al₂O₃ by −0.1 and +0.7 eV, the second of which had rebuilt the small cell's glass, and two at an interface by up to 0.06 eV. A harder search, from other random starts, agreed within 0.02 eV in 22 of 23 sampled cases, and lowered one O vacancy in a glass by 1.4 eV (23%). Both used only PET-MAD. Further starts from another learned potential lowered 5 of 50 cases by over 0.1 eV, by a median of 0.4 eV (19%) and up to 4.8, and the method says whether this case had those. No search annealed, so a lower form can still be missed, above all in a glass.", "notes": ["In r²SCAN the bonding also changed over 5 Å from the defect (Zr135–O290), which is particular to this model, and the bands' shifts include that dipole."], "conventions": "A formation energy exchanges atoms with F₂ molecules. Edges and peaks count from the Fermi level, and the near atoms' places from the defect, with z rising through the oxide from interface 1 to 2. The barrier runs from the Fermi level to the oxide's conduction edge. The bands' shift fades towards a far electrode because the two are shorted. The barrier's shift follows that of the bands back to the nearer interface, and a positive one raises the electrode's effective work function. A peak is one in the density of Kohn–Sham states on the oxide's atoms near the defect, between −5 and +2.8 eV, and isn't a charge transition level. An orbital of both spins that lay wholly on those atoms would count as two states.", "formation_energy_eV": {"HSE06": -2.89, "LAK": -3.08, "r²SCAN": -3.07, "PBEsol": -2.78}, "electron_barrier_of_the_clean_interface_eV": {"HSE06": 1.68, "LAK": 1.42, "r²SCAN": 1.39, "PBEsol": 1.18}, "shift_of_that_barrier_eV": {"HSE06": 0.02, "LAK": 0.03, "r²SCAN": 0.03, "PBEsol": 0.03}, "agreement_of_the_functionals": {"formation_energy": "the same sign in all, with a spread of 0.30 eV, or 10% of its mean size", "shift_of_the_barrier": "within 0.02 eV of zero in some, with a spread of 0.01 eV"}, "relaxed_structure": {"r²SCAN": {"bonds_angstrom": {"F301": {"Ti115": 2.05, "Zr134": 2.21}}, "new_bonds_between_host_atoms_angstrom": {"Ti103–O121": 2.24, "Ti104–O126": 2.18, "Ti119–O128": 2.12, "O127–Zr131": 2.78, "Zr135–O290": 2.7}, "broken_bonds_angstrom": {"Ti103–N109": 2.83, "O124–Zr130": 2.98, "Zr131–O152": 3.03}, "largest_move_of_a_host_atom_angstrom": {"within 5 Å": 0.61, "beyond": 0.24}, "near_atoms_angstrom": {"F301": [0.0, 0.0, 0.0], "Ti115": [-0.37, 0.95, -1.78], "Zr134": [0.97, -1.51, 1.3], "O128": [-0.94, 2.13, -0.24], "O121": [2.24, -1.21, -0.32], "O148": [-0.08, -0.3, 2.56], "N98": [-0.73, -1.08, -2.24], "O126": [0.15, -2.7, -0.3], "N97": [1.52, 0.63, -2.27], "Ti104": [1.31, -1.67, -1.83], "O122": [-2.98, -0.47, -0.15], "Zr132": [-2.64, 1.46, 0.85], "O294": [3.05, 1.29, -0.49], "O143": [2.52, -0.23, 2.34], "O140": [-1.29, 2.27, 2.25], "O138": [-0.57, -2.72, 2.1], "Ti110": [-2.82, -0.65, -2.02]}}}, "other_minima_without_the_electronic_search": {"r²SCAN": [{"eV_higher": 0.06, "bonded_to": "two Zr and one Ti"}, {"eV_higher": 0.19, "bonded_to": "two Zr"}, {"eV_higher": 0.53, "bonded_to": "two Zr and one Ti"}, {"eV_higher": 0.89, "bonded_to": "two Ti and one Zr"}]}, "electrons": {"HSE06": {"oxide_edges_nearest_the_defect_in_the_clean_stack_eV": {"valence": -3.53, "conduction": 1.68}, "those_edges_as_the_layer_of_defects_shifts_them_eV": {"valence": -3.51, "conduction": 1.7}, "peaks_that_it_adds_in_that_gap": "none found", "bader_electrons_gained_by_the_electrode": -0.68, "bader_charges": {"F301": -0.8, "Ti115": 2.17, "Zr134": 2.73}, "their_changes_from_the_clean_stack": {"Ti115": 0.05, "Zr134": 0.05}, "spin_on_the_near_atoms_muB": 0.0, "shift_of_the_oxide's_bands_eV_by_distance_from_that_interface": {"5 Å": 0.03, "8 Å": 0.01, "11 Å": 0.02, "14 Å": 0.01, "18 Å": 0.02}}, "LAK": {"oxide_edges_nearest_the_defect_in_the_clean_stack_eV": {"valence": -2.86, "conduction": 1.42}, "those_edges_as_the_layer_of_defects_shifts_them_eV": {"valence": -2.83, "conduction": 1.45}, "peaks_that_it_adds_in_that_gap": "none found", "bader_electrons_gained_by_the_electrode": -0.67, "bader_charges": {"F301": -0.79, "Ti115": 2.15, "Zr134": 2.73}, "their_changes_from_the_clean_stack": {"Ti115": 0.03, "Zr134": 0.05}, "spin_on_the_near_atoms_muB": 0.0, "shift_of_the_oxide's_bands_eV_by_distance_from_that_interface": {"5 Å": 0.04, "8 Å": 0.01, "11 Å": 0.02, "14 Å": 0.01, "18 Å": 0.02}}, "r²SCAN": {"oxide_edges_nearest_the_defect_in_the_clean_stack_eV": {"valence": -2.76, "conduction": 1.39}, "those_edges_as_the_layer_of_defects_shifts_them_eV": {"valence": -2.73, "conduction": 1.42}, "peaks_that_it_adds_in_that_gap": "none found", "bader_electrons_gained_by_the_electrode": -0.66, "bader_charges": {"F301": -0.78, "Ti115": 2.1, "Zr134": 2.69}, "their_changes_from_the_clean_stack": {"Ti115": 0.04, "Zr134": 0.05}, "spin_on_the_near_atoms_muB": 0.0, "shift_of_the_oxide's_bands_eV_by_distance_from_that_interface": {"5 Å": 0.04, "8 Å": 0.01, "11 Å": 0.02, "14 Å": 0.01, "18 Å": 0.02}}, "PBEsol": {"oxide_edges_nearest_the_defect_in_the_clean_stack_eV": {"valence": -2.41, "conduction": 1.18}, "those_edges_as_the_layer_of_defects_shifts_them_eV": {"valence": -2.38, "conduction": 1.21}, "peaks_that_it_adds_in_that_gap": "none found", "bader_electrons_gained_by_the_electrode": -0.64, "bader_charges": {"F301": -0.75, "Ti115": 1.99, "Zr134": 2.58}, "their_changes_from_the_clean_stack": {"Ti115": 0.05, "Zr134": 0.05}, "spin_on_the_near_atoms_muB": 0.0, "shift_of_the_oxide's_bands_eV_by_distance_from_that_interface": {"5 Å": 0.03, "8 Å": 0.01, "11 Å": 0.02, "14 Å": 0.01, "18 Å": 0.02}}}, "run_times": ["survey of an interstitial's places with the learned potential PET-MAD (301 atoms): 292 s on 16 vCPUs (AMD EPYC).", "search of the defect's forms with the learned potential PET-MAD (301 atoms): 406 s on 16 vCPUs (Intel Xeon).", "relaxation with r²SCAN, 7 runs (300 to 301 atoms): 106 to 2,089 s each on 16 vCPUs (AMD EPYC, AMD EPYC 9755, Intel Xeon, Intel Xeon 6975P-C, Intel Xeon Platinum 8488C).", "single point with r²SCAN, 2 runs (300 atoms): 220 to 576 s each on 32 vCPUs (AMD EPYC).", "relaxations with a learned potential, and not DFT (301 atoms): 9 s on one shared H100.", "relaxation with r²SCAN (301 atoms): 20 s on one H100.", "single point with r²SCAN, 2 runs (301 atoms): 17 to 45 s each on one H100.", "single point with HSE06 (300 atoms): 459 s on one H200.", "single point with HSE06 (301 atoms): 284 s on one H100.", "single point with LAK (300 atoms): 577 s on 32 vCPUs (AMD EPYC).", "single point with LAK (301 atoms): 50 s on one H100.", "single point with PBEsol (300 atoms): 418 s on 32 vCPUs (AMD EPYC).", "single point with PBEsol (301 atoms): 34 s on one H100."]}